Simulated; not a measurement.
{"material": "amorphous MgAl₂O₄", "defect": "Sb in place of Al", "method": "These results are calculated by density functional theory, in the hybrid HSE06 unless a key names another functional. The film is modelled by 6 periodic cells, with no surface, which were chosen from 8 for a low energy and a wide gap. First the learned potential PET-MAD-S 1.6 quenched them from the melt at about 60 K/ps, with springs to keep hot anions from pairing. r²SCAN then aged each by keeping whichever of over 100 local disturbances lowered it, and r²SCAN+rVV10 relaxed it to zero stress. Plain r²SCAN then relaxed its atoms once more. Each site is a random Al atom of a cell. The film only relaxes about the defect, and isn't melted or annealed with it, so an impurity that was there during growth may be bonded otherwise. Our plane-wave PAW DFT code relaxed each charge at fixed volume and spin, first in r²SCAN (500 eV) from distorted starts and from the neighbouring charges' structures, and then in HSE06 (450 eV) from the best of those, at the k-point (¼, ¼, ¼), with Γ too for the band edges. Spin–orbit coupling and zero-point motion are left out. Charged cells have Kumagai and Oba's correction, and vertical levels that of Gake et al., both in our own code, with the film's dielectric constants from perturbation theory in r²SCAN, at Γ in one to three of its cells.", "known_error": "In our tests, mostly on vacancies, H and main-group guests in oxides and nitrides, a site's thermodynamic level in HSE06 moved by 0.05 eV in VASP at the same structures (root mean square), by 0.2 in a cell four times as large, and by 0.2 with 60% more starts, which moved a mean of six sites by 0.1. Most hardly moved, and a few by 1 eV or more. Those starts moved HSE06's vertical levels by 0.4 eV, and formation energies in both HSE06 and r²SCAN by 0.2, apart from two sites in Si₃N₄. Where we compared them, HSE06's gaps of such cells lay from about 1.5 eV under measured ones (SiO₂ and AlN) to about 1 over (Nb₂O₅), so whether a level near an edge is in a real film's gap isn't settled.", "check_against_measurements": "In HSE06, eleven vertical levels in amorphous oxides were 0.9 eV from measured absorption, photoemission and detrapping energies (root mean square), which misses our bar of 0.6, though an absorption also has the attraction that these leave out. The error in a change was 1.2 eV, against 2.1 for predicting none. HSE06's thermodynamic levels in two silicate glasses failed against redox potentials in melts: under 80% of pairs were in order, and changes were worse than predicting none. A melt compensates each charge and these cells don't, and the errors follow the defect's charge, by about 1 eV for each unit.", "definitions": "A level is the Fermi level at which two relaxed charges are equal in energy, whatever barrier lies between them. A vertical level keeps the atoms of its first charge, and has no attraction between electron and hole. Each method's edges are its own highest filled and lowest empty levels of the same cell with nothing added. They can be tail states, and they and the film's own traps can lie on the miscoordinated atoms that a fast quench leaves. U is the level at which a charge gains an electron less that at which it loses one. It is given only at sites where every carrier is on or beside the defect, and the spin on the Sb changes in both steps with no bond between anions made or broken, so its mean needn't be the difference of the mean levels. A carrier counts as spread if under about half of it lies in a sphere of 15 atoms' volume. So small a cell can't hold a shallow, hydrogen-like state. A state with no unpaired electron is spin-restricted. Each method has its own state of each charge, which is the lowest that it found, except that one with a spread carrier has to be 0.7 eV lower to count, and one with a carrier trapped elsewhere 0.5 eV. Charges that weren't tried can be lower, as the film itself can trap further carriers. A bond is any contact within 0.45 Å of the covalent radii's sum that no third atom bridges at over 80°. Formation energies have the Fermi level at the method's own valence edge, and exchange atoms with rhombohedral Sb and fcc Al. They leave out what the glass itself gained, where undoing the defect shows a gain. If the Sb held all the change, its formal valence would be the charge plus 3.", "charges_tried": ["+2", "+1", "0", "−1"], "sites": 6, "levels": [{"charges": "+2/+1", "above_valence_edge_in_hse06_ev": {"mean": 2.7, "standard_deviation": 0.56, "sites": 6}, "below_conduction_edge_in_hse06_ev": {"mean": 2.47, "standard_deviation": 0.5, "sites": 6}, "above_valence_edge_by_site_in_hse06_ev": [3.1, 3.07, 3.2, 1.77, 2.31, 2.78], "above_valence_edge_in_r2scan_ev": {"mean": 1.75, "standard_deviation": 0.57, "sites": 6}}, {"charges": "+1/0", "above_valence_edge_in_hse06_ev": {"mean": 1.88, "standard_deviation": 0.43, "sites": 6}, "below_conduction_edge_in_hse06_ev": {"mean": 3.29, "standard_deviation": 0.35, "sites": 6}, "above_valence_edge_by_site_in_hse06_ev": [2.08, 2.39, 2.28, 1.37, 1.48, 1.69], "above_valence_edge_in_r2scan_ev": {"mean": 1.09, "standard_deviation": 0.43, "sites": 6}}, {"charges": "0/−1", "above_valence_edge_in_hse06_ev": {"mean": 4.89, "standard_deviation": 0.43, "sites": 6}, "below_conduction_edge_in_hse06_ev": {"mean": 0.29, "standard_deviation": 0.5, "sites": 6}, "above_valence_edge_by_site_in_hse06_ev": [5.35, 4.15, 4.64, 5.09, 4.92, 5.16], "above_valence_edge_in_r2scan_ev": {"mean": 4.0, "standard_deviation": 0.41, "sites": 6}, "notes_on_hse06": ["At 3 of the 6 sites it lies above the conduction edge, so charge −1 is at best metastable."]}, {"charges": "+2/0", "above_valence_edge_in_hse06_ev": {"mean": 2.29, "standard_deviation": 0.48, "sites": 6}, "below_conduction_edge_in_hse06_ev": {"mean": 2.88, "standard_deviation": 0.41, "sites": 6}, "above_valence_edge_by_site_in_hse06_ev": [2.59, 2.73, 2.74, 1.57, 1.9, 2.24], "above_valence_edge_in_r2scan_ev": {"mean": 1.42, "standard_deviation": 0.49, "sites": 6}}], "vertical_levels": [{"from_charge": "+2", "to_charge": "+1", "above_valence_edge_in_hse06_ev": {"mean": 4.63, "standard_deviation": 0.48, "sites": 5}, "below_conduction_edge_in_hse06_ev": {"mean": 0.58, "standard_deviation": 0.4, "sites": 5}, "above_valence_edge_by_site_in_hse06_ev": [5.08, 4.85, 4.98, 4.0, 4.23, null], "notes_on_hse06": ["At 1 of the 6 sites there is no value, as a carrier lay away from the defect, the orbital nearest the gap wasn't the defect's, the changed state wasn't found on it, or a calculation failed. The mean leaves such sites out."]}, {"from_charge": "+1", "to_charge": "+2", "above_valence_edge_in_hse06_ev": {"mean": 0.46, "standard_deviation": 0.6, "sites": 6}, "below_conduction_edge_in_hse06_ev": {"mean": 4.72, "standard_deviation": 0.53, "sites": 6}, "above_valence_edge_by_site_in_hse06_ev": [0.63, 1.05, 1.12, -0.46, 0.3, 0.09], "notes_on_hse06": ["At 1 of the 6 sites it lies within the valence band."]}, {"from_charge": "+1", "to_charge": "0", "above_valence_edge_in_hse06_ev": {"mean": 3.69, "standard_deviation": 0.54, "sites": 6}, "below_conduction_edge_in_hse06_ev": {"mean": 1.48, "standard_deviation": 0.47, "sites": 6}, "above_valence_edge_by_site_in_hse06_ev": [4.03, 4.08, 4.17, 2.72, 3.63, 3.52]}, {"from_charge": "0", "to_charge": "+1", "above_valence_edge_in_hse06_ev": {"mean": 0.26, "standard_deviation": 0.4, "sites": 6}, "below_conduction_edge_in_hse06_ev": {"mean": 4.92, "standard_deviation": 0.38, "sites": 6}, "above_valence_edge_by_site_in_hse06_ev": [0.01, 0.78, 0.69, 0.15, -0.24, 0.17], "notes_on_hse06": ["At 1 of the 6 sites it lies within the valence band."]}, {"from_charge": "0", "to_charge": "−1", "above_valence_edge_in_hse06_ev": {"mean": 6.16, "sites": 1}, "below_conduction_edge_in_hse06_ev": {"mean": -0.81, "sites": 1}, "above_valence_edge_by_site_in_hse06_ev": [null, 6.16, null, null, null, null], "notes_on_hse06": ["At 5 of the 6 sites there is no value, as a carrier lay away from the defect, the orbital nearest the gap wasn't the defect's, the changed state wasn't found on it, or a calculation failed. The mean leaves such sites out.", "At 1 of the 6 sites it lies within the conduction band."]}, {"from_charge": "−1", "to_charge": "0", "above_valence_edge_in_hse06_ev": {"mean": 2.85, "standard_deviation": 0.57, "sites": 6}, "below_conduction_edge_in_hse06_ev": {"mean": 2.32, "standard_deviation": 0.65, "sites": 6}, "above_valence_edge_by_site_in_hse06_ev": [3.02, 2.37, 2.27, 3.48, 2.44, 3.54]}], "u_by_charge_in_hse06_ev": {"+1": {"mean": -0.82, "standard_deviation": 0.25, "sites": 6}, "0": {"mean": 3.0, "standard_deviation": 0.77, "sites": 6}}, "states_in_hse06": [{"charge": "+2", "sites_where_it_is_the_lowest_of_the_charges_tried_somewhere_in_the_gap": 6, "sites_by_unpaired_electrons": {"0": 6}, "bonds_of_the_added_Sb": {"O": {"mean_number": 5.7, "mean_length_angstrom": 1.98}}, "formation_energy_in_r2scan_ev": {"mean": 2.91, "standard_deviation": 0.55, "sites": 6}}, {"charge": "+1", "sites_by_where_its_carriers_lie": {"on or beside the defect": 6}, "sites_where_it_is_the_lowest_of_the_charges_tried_somewhere_in_the_gap": 0, "sites_by_unpaired_electrons": {"1": 6}, "sites_by_element_with_most_spin": {"Sb": 6}, "spin_on_the_added_Sb_where_the_state_has_unpaired_electrons": {"mean": 0.35, "standard_deviation": 0.03, "sites": 6}, "bonds_of_the_added_Sb": {"O": {"mean_number": 4.8, "mean_length_angstrom": 2.05}}, "formation_energy_in_r2scan_ev": {"mean": 4.66, "standard_deviation": 0.3, "sites": 6}}, {"charge": "0", "sites_by_where_its_carriers_lie": {"on or beside the defect": 6}, "sites_where_it_is_the_lowest_of_the_charges_tried_somewhere_in_the_gap": 6, "sites_by_unpaired_electrons": {"0": 6}, "bonds_of_the_added_Sb": {"O": {"mean_number": 4.3, "mean_length_angstrom": 2.11}, "Mg": {"mean_number": 0.3, "mean_length_angstrom": 2.92}, "Al": {"mean_number": 0.2, "mean_length_angstrom": 2.94}}, "formation_energy_in_r2scan_ev": {"mean": 5.74, "standard_deviation": 0.6, "sites": 6}}, {"charge": "−1", "sites_by_where_its_carriers_lie": {"on or beside the defect": 6}, "sites_where_it_is_the_lowest_of_the_charges_tried_somewhere_in_the_gap": 3, "sites_by_unpaired_electrons": {"1": 6}, "sites_by_element_with_most_spin": {"Sb": 6}, "spin_on_the_added_Sb_where_the_state_has_unpaired_electrons": {"mean": 0.5, "standard_deviation": 0.08, "sites": 6}, "bonds_of_the_added_Sb": {"O": {"mean_number": 3.3, "mean_length_angstrom": 2.16}, "Mg": {"mean_number": 0.7, "mean_length_angstrom": 3.03}, "Al": {"mean_number": 0.3, "mean_length_angstrom": 2.8}}, "formation_energy_in_r2scan_ev": {"mean": 9.75, "standard_deviation": 0.55, "sites": 6}}], "film": {"cells": 6, "atoms_in_a_cell": {"Al": 30, "Mg": 15, "O": 60}, "atoms_of_all_its_cells_by_number_of_bonds_in_r2scan": {"Al": {"4": 115, "5": 57, "6": 8}, "Mg": {"4": 20, "5": 57, "6": 13}, "O": {"2": 4, "3": 202, "4": 148, "5": 6}}, "density_in_r2scan_rvv10_g_per_cm3": 3.08, "static_dielectric_constant_in_r2scan": 8.49, "electronic_dielectric_constant_in_r2scan": 2.8, "gap_in_hse06_ev": 5.17, "gap_in_r2scan_ev": 4.1, "cells_found_to_trap_one_hole_stably_with_nothing_added_in_hse06": "6 of 6", "level_of_that_hole_above_valence_edge_in_hse06_ev": {"mean": 0.69, "standard_deviation": 0.19, "sites": 6}, "cells_found_to_trap_one_electron_stably_with_nothing_added_in_hse06": "1 of 6"}, "run_times": ["a batch of r²SCAN relaxations in our DFT code, 126 runs (105 atoms): 10 to 1,234 s each on 16 vCPUs (AMD EPYC, Intel Xeon).", "a batch of r²SCAN single points in our DFT code, 6 runs (105 atoms): 8 to 11 s each on 16 vCPUs (AMD EPYC).", "a batch of HSE06 relaxations in our DFT code, 38 runs (105 atoms): 55 to 381 s each on 16 vCPUs (AMD EPYC).", "a batch of HSE06 single points in our DFT code, 12 runs (105 atoms): 19 to 652 s each on 16 vCPUs (AMD EPYC)."]}